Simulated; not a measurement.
{"formula": "Zn5TeSe4", "space_group": "I-4m2", "property": "point defect", "of": {"defect": "F on Se's site", "site": ["Se", "4f", 0, 0.5, 0.0483]}, "method": {"name": "r²SCAN supercell at one k-point, searched from several starting structures in PBEsol, corrected for its size, and set against HSE06's band edges", "program": "VASP 6.6.1, with our DFT code for the band edges and the permittivity, and pydefect 0.10.1 for the correction"}, "notes": ["F₂ is taken as no richer than at 1000 K and 1 bar, and all else is at 0 K.", "Only the nearest neighbours are listed, so longer bonds may be left out.", "The remaining notes are on the crystal's structure and ground state.", "The gap in r²SCAN is typically 20 to 30% too narrow, by our tests.", "With spin–orbit coupling a gap in r²SCAN is usually too narrow, so it needn't be nearer the real one than the gap without."], "structure": {"cell": {"a": 4.078, "c": 28.681}, "sites": [["Zn", "2a", 0, 0, 0], ["Zn", "4e", 0, 0, 0.1937], ["Zn", "4e", 0, 0, 0.4033], ["Te", "2c", 0, 0.5, 0.25], ["Se", "4f", 0, 0.5, 0.0483], ["Se", "4f", 0, 0.5, 0.6451]], "relaxed_in": "r²SCAN", "starting_structure": "a calculated one from the Materials Project"}, "values": {"host_band_gap_eV": 2.07, "stable_charges": [1, -1], "transition_levels": [{"charges": "+1/-1", "above_valence_band_eV": 1.61, "below_conduction_band_eV": 0.46}], "formation_energy_with_fermi_level_at_valence_band_top_eV": {"+1": 0.17, "-1": 3.38}, "formation_energy_with_fermi_level_in_mid_gap_eV": 1.2, "growth_for_these_energies": {"favours_the_defect": "most", "chemical_potentials_from_elements_at_0_K_eV": {"F": -3.89, "Se": -1.7}, "in_equilibrium_with": ["the phases into which the crystal would decompose, in its place", "elemental Zn", "solid ZnSe from the Materials Project", "solid ZnF₂ from the Materials Project"]}}, "ground_state": {"method": "r²SCAN", "program": "our DFT code", "energy_above_hull_meV_per_atom": 15, "magnetic_order": "none"}, "notes_on_the_results": {"notes": ["Charges from +1 to −1 were calculated, in a supercell of 90 atoms whose images lie 12.2 Å apart. There, at one mean-value k-point, away from Γ, VASP relaxed 13 defect structures with PBEsol, and then, with r²SCAN, the best at each charge that the defect held. A relaxation stops, often at its first step in the second functional, once it is predicted to gain under 4 meV more in the first or 8 meV in the second, and that gain is counted. One that runs out of steps may have up to 50 meV left. The size correction (after Kumagai and Oba) uses a static permittivity of 9.7 to 9.8 by axis. Of two sites it is on the one that is lowest at a charge of +1, by 0.05 eV in PBEsol. Its other charges were started only there, and on another site its levels may differ.", "Aligned by the mean electrostatic potential, HSE06's valence-band top lies 0.29 eV below r²SCAN's, and its conduction-band bottom 0.20 eV above r²SCAN's, whose gap is 1.58 eV with the supercell's settings. These values leave out spin–orbit coupling, which narrows the ground state's gap by 0.21 eV. Unless it is said below, a deep level stays put while those edges move, so its depth changes by that edge's shift.", "The level (+1/−1) takes more than one electron at once (negative U), and there the charge 0 lies 0.44 eV higher by a hydrogen-like estimate.", "At a charge of +1, it has 2 Zn at 2.01 Å, where Se had 4 Zn at 2.47 Å (of which 2 Zn are now 3.43 to 3.51 Å away), and lies 0.7 Å off the site. At a charge of −1, it has 2 Zn at 1.99 Å, where Se had 4 Zn at 2.47 Å (of which 2 Zn are now 2.80 to 3.01 Å away), and lies 1.1 Å off the site, and one Zn atom has moved 0.9 Å towards the defect's site.", "These energies put the crystal 15 meV per atom above its competing phases of other formulas, which is within the functional's error, so it is taken as level with them, which narrows the chemical potentials' range or fixes them."], "on_the_method": {"known_error": "Twenty donors' levels were 0.15 eV from measured ones on average, but the seven deeper than 0.1 eV were 0.4 off and the worst 1.4; formation energies were 0.5 eV off for Schottky and Frenkel pairs, nearly all in halides, and a like calculation of neutral oxygen vacancies was 0.8 eV off."}}, "run_times": {"this_property": ["Our DFT code, r²SCAN single point (10 atoms, 49 k-points): 7 s on 4 vCPUs (Intel Xeon 6975P-C).", "Our DFT code, HSE06 single point (10 atoms, 49 k-points): 40 s on 16 vCPUs (Intel Xeon).", "Our DFT code, r²SCAN single point with band energies (10 atoms, 81 k-points, bands at 4 k-points): 9 s on 4 vCPUs (Intel Xeon 6975P-C).", "Our DFT code, r²SCAN DFPT Γ-point phonons, permittivity and Born charges with their ground state (10 atoms, 81 k-points, 392-point k-mesh for the density and further k-points of its own for the field's response): 68 s on 16 vCPUs (AMD EPYC).", "pydefect, finite-size charge corrections, 11 runs: 2 to 3 s each on 4 vCPUs, summing to 26 s.", "Its runs, timed or not, include those on the perfect crystal, and any on an element, but not those behind its hull of competing phases."]}}